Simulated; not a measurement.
{"material": "amorphous Si₄₇N₂₅H₁₉C₉ at 2.020 g/cm³", "family": "covalent amorphous films", "design": {"base": "Si", "second": "N", "second_percent": 25, "third": "H", "third_percent": 19, "fourth": "C", "fourth_percent": 9, "packing": 79}, "nominal_atomic_percent": {"C": 9.0, "H": 19.0, "N": 25.0, "Si": 47.0}, "method": "One cell of this glass, which learned potentials quenched from the melt and DFT then relaxed. One cell's values scatter about the glass's. Springs hindered gas molecules from forming while it was hot, and where there is Si they also hinder any O from bonding to C or H. The density is an input. So fast a quench leaves far more dangling bonds than a real film has, and the composition may really crystallise or unmix. VASP then calculated the cells in r²SCAN+rVV10 at one k-point, without spin. A cell counts as relaxed if no force is over 0.15 eV/Å. A learned potential proposes how the ions follow a strain or a field, and directions in which it slides are pinned. That can leave one cell's modulus a fifth too high. The moduli are Voigt's averages, an upper bound. Neighbours are counted within 0.4 Å of the sum of their covalent radii but not across four-membered rings, and their means are over the atoms other than hydrogen. The mean bond length averages each kind of bond's median, and leaves out bonds to hydrogen. The formation energy is from the elements' crystals and molecules, whose runs had their own cutoff and k-meshes, with no correction. The electrons' responses are plain r²SCAN's. The spectrum is of independent electrons on a finer mesh, with the empty bands raised by HSE06's shift. The index is at 633 nm, from ε∞ in a finite field, with that spectrum's dispersion. A defect's absorption can pull a cell's index below √ε∞.", "check_against_measurements": {"summary": "Against measurements on deposited films, at their measured densities, this method's mean error, and its root-mean-square error in a change, were: Young's modulus 15% high and 31% (9 cases, and 4 with no value); index 31% high and 76% (10 cases, and 7 with no value); dielectric constant κ 4% low and 23% (13 cases, and 1 with no value). Over amorphous materials of all sorts, they were 1% high and 2% for 50 bond lengths, and 1% high and 13% for 53 coordination numbers. The index did no better than predicting no change. No formation energy or thermal conductivity was compared.", "properties": {"Young's modulus": {"bar": "missed, with an error in a change of 31%, against a bar of 22% and 143% for predicting no change", "least_change_taken_as_resolved": "37%"}, "dielectric constant κ": {"bar": "missed, with an error in a change of 23%, against a bar of 15% and 40% for predicting no change", "least_change_taken_as_resolved": "27%"}, "mean bond length": {"bar": "missed, with an error in a change of 2.7% among films, against a bar of 2% and 22% for predicting no change", "least_change_taken_as_resolved": "4%"}, "mean coordination number": {"bar": "missed, with an error in a change of 13% (15% among films), against a bar of 10% and 69% for predicting no change", "least_change_taken_as_resolved": "17%"}}, "failed": {"refractive index": "an error in a change of 76%, against a bar of 3.5% and 18% for predicting no change"}}, "atoms_in_the_cell": {"C": 10, "H": 22, "N": 28, "Si": 53}, "density_g_per_cm3": 2.02, "youngs_modulus_gpa": 88.596, "mean_coordination": 3.615, "mean_bond_length_angstrom": 1.911, "formation_energy_ev_per_atom": -0.329, "pressure_gpa": -2.184, "bulk_modulus_gpa": 50.381, "shear_modulus_gpa": 36.703, "electronic_dielectric_constant": 5.003, "hse06_gap_between_levels_at_gamma_ev": 1.503, "failures": [], "structure_from_the_learned_potential": {"cubic_cell_side_angstrom": 11.848, "positions_angstrom": {"C": [[10.492, 10.37, 6.77], [0.562, 8.002, 5.838], [1.022, 10.943, 2.09], [11.035, 2.002, 2.142], [4.523, 3.372, 2.301], [11.04, 8.559, 1.122], [7.881, 0.036, 11.775], [4.897, 0.502, 1.117], [3.356, 6.157, 3.163], [0.391, 0.916, 11.405]], "H": [[2.971, 9.729, 9.011], [10.714, 7.848, 10.317], [4.576, 7.509, 8.553], [1.953, 0.387, 4.515], [6.55, 8.353, 7.464], [9.138, 2.581, 5.244], [8.869, 7.618, 2.646], [10.673, 4.5, 3.18], [10.081, 7.027, 4.68], [0.742, 0.265, 6.305], [5.754, 5.81, 1.868], [10.106, 1.761, 9.635], [0.283, 8.891, 8.383], [5.866, 6.468, 4.172], [6.604, 9.977, 5.214], [9.748, 4.288, 1.003], [8.507, 2.808, 8.207], [8.5, 7.764, 8.748], [10.29, 7.689, 7.428], [2.904, 0.189, 7.678], [8.991, 6.822, 0.395], [4.878, 2.217, 8.661]], "N": [[10.411, 1.318, 7.12], [8.266, 0.143, 8.662], [8.181, 1.319, 2.67], [3.929, 5.051, 9.466], [7.063, 9.761, 9.701], [2.203, 8.177, 1.381], [5.484, 0.154, 10.177], [1.353, 4.014, 2.829], [0.871, 6.229, 0.294], [3.655, 5.501, 0.331], [2.433, 6.123, 7.811], [2.103, 1.765, 1.326], [0.385, 6.799, 3.143], [1.438, 5.275, 5.305], [2.841, 7.599, 10.461], [0.863, 9.664, 10.65], [10.431, 10.506, 10.846], [10.093, 11.242, 1.803], [3.174, 10.372, 11.541], [10.313, 0.386, 4.446], [2.919, 1.105, 10.112], [11.688, 2.858, 4.919], [10.866, 9.417, 3.868], [8.413, 9.402, 0.727], [2.048, 3.524, 10.944], [0.508, 11.79, 8.797], [5.738, 9.784, 0.102], [4.702, 2.869, 11.23]], "Si": [[10.4, 1.832, 5.454], [9.857, 2.821, 0.793], [11.531, 11.803, 7.286], [2.682, 2.817, 2.604], [1.244, 3.552, 5.715], [1.878, 6.687, 6.279], [2.027, 1.867, 11.415], [0.497, 7.318, 1.481], [11.334, 7.739, 4.352], [3.234, 4.522, 7.922], [7.744, 1.677, 0.942], [7.181, 11.478, 10.025], [3.027, 7.975, 3.03], [11.242, 10.021, 2.266], [8.662, 10.726, 7.382], [5.235, 2.78, 4.08], [3.638, 4.258, 10.964], [10.023, 10.559, 4.936], [4.01, 10.043, 3.062], [11.231, 8.948, 11.148], [4.391, 5.233, 1.891], [11.324, 8.712, 7.169], [0.658, 4.012, 9.995], [1.948, 8.959, 4.949], [3.071, 2.216, 4.87], [2.436, 6.762, 0.087], [6.921, 0.978, 3.869], [7.644, 8.889, 8.313], [6.386, 8.599, 10.828], [1.601, 5.554, 3.581], [7.038, 10.44, 0.994], [3.833, 8.135, 5.97], [4.474, 6.282, 4.693], [9.216, 1.525, 8.34], [4.587, 1.608, 9.974], [1.973, 10.932, 3.762], [11.135, 2.321, 10.832], [3.475, 6.712, 9.115], [9.341, 10.845, 0.273], [4.74, 11.151, 11.6], [5.661, 11.489, 2.526], [5.301, 2.264, 0.931], [9.827, 0.777, 2.817], [1.419, 3.097, 7.958], [4.467, 4.206, 5.776], [2.53, 9.996, 1.266], [0.591, 0.863, 1.421], [11.621, 3.372, 3.229], [7.687, 11.007, 5.249], [2.509, 9.311, 10.348], [0.116, 11.234, 10.399], [2.01, 0.892, 8.629], [9.242, 7.994, 1.265]]}}, "structure_relaxed_by_dft": {"cubic_cell_side_angstrom": 11.848, "positions_angstrom": {"C": [[10.476, 10.331, 6.781], [0.567, 7.962, 5.841], [1.039, 10.944, 2.118], [11.033, 1.977, 2.109], [4.537, 3.421, 2.285], [11.034, 8.551, 1.107], [7.879, 0.044, 11.802], [4.86, 0.508, 1.179], [3.311, 6.193, 3.183], [0.383, 0.939, 11.379]], "H": [[3.062, 9.811, 9.098], [10.788, 7.833, 10.296], [4.556, 7.567, 8.519], [1.929, 0.411, 4.501], [6.601, 8.254, 7.566], [9.143, 2.562, 5.234], [8.858, 7.612, 2.619], [10.656, 4.457, 3.226], [10.067, 7.014, 4.719], [0.726, 0.242, 6.272], [5.712, 5.934, 1.875], [10.035, 1.774, 9.657], [0.312, 8.851, 8.407], [5.869, 6.49, 4.11], [6.612, 9.988, 5.18], [9.786, 4.254, 1.016], [8.455, 2.792, 8.172], [8.591, 7.787, 8.819], [10.312, 7.632, 7.453], [2.924, 0.129, 7.644], [9.018, 6.816, 0.349], [4.907, 2.177, 8.655]], "N": [[10.394, 1.289, 7.119], [8.259, 0.115, 8.669], [8.187, 1.304, 2.67], [3.856, 5.082, 9.418], [7.099, 9.747, 9.773], [2.145, 8.161, 1.357], [5.482, 0.13, 10.23], [1.338, 3.998, 2.796], [0.858, 6.175, 0.309], [3.65, 5.51, 0.309], [2.507, 6.206, 7.652], [2.102, 1.791, 1.287], [0.352, 6.778, 3.134], [1.303, 5.177, 5.288], [2.802, 7.602, 10.434], [0.892, 9.704, 10.674], [10.442, 10.504, 10.831], [10.075, 11.196, 1.8], [3.209, 10.317, 11.673], [10.329, 0.351, 4.425], [2.918, 1.064, 10.092], [11.718, 2.762, 4.896], [10.879, 9.394, 3.874], [8.383, 9.382, 0.662], [2.034, 3.543, 10.895], [0.52, 11.774, 8.772], [5.759, 9.79, 0.179], [4.675, 2.854, 11.219]], "Si": [[10.396, 1.791, 5.442], [9.884, 2.796, 0.743], [11.527, 11.778, 7.275], [2.692, 2.822, 2.571], [1.256, 3.403, 5.735], [1.5, 6.474, 6.355], [2.03, 1.889, 11.37], [0.448, 7.276, 1.464], [11.31, 7.72, 4.334], [3.226, 4.507, 7.859], [7.756, 1.703, 0.946], [7.176, 11.464, 10.066], [2.891, 7.993, 3.017], [11.245, 10.004, 2.263], [8.626, 10.705, 7.391], [5.258, 2.862, 4.092], [3.613, 4.253, 10.938], [10.009, 10.536, 4.929], [4.103, 9.979, 3.424], [11.255, 8.956, 11.129], [4.38, 5.28, 1.882], [11.314, 8.694, 7.206], [0.61, 4.233, 9.965], [1.981, 8.951, 4.996], [3.11, 2.234, 4.817], [2.405, 6.729, 0.056], [6.932, 1.001, 3.874], [7.669, 8.868, 8.397], [6.566, 8.615, 11.015], [1.565, 5.523, 3.553], [7.045, 10.489, 1.073], [4.244, 8.702, 5.579], [4.492, 6.434, 4.689], [9.181, 1.516, 8.319], [4.583, 1.574, 9.976], [1.963, 10.923, 3.809], [11.188, 2.389, 10.739], [3.464, 6.749, 9.077], [9.338, 10.846, 0.249], [4.758, 11.149, 11.682], [5.615, 11.49, 2.589], [5.301, 2.265, 0.935], [9.83, 0.753, 2.794], [1.407, 3.061, 8.004], [4.459, 4.32, 5.736], [2.46, 9.946, 1.324], [0.606, 0.877, 1.387], [11.616, 3.332, 3.218], [7.704, 11.003, 5.237], [2.537, 9.336, 10.398], [0.12, 11.265, 10.386], [2.04, 0.875, 8.582], [9.234, 7.986, 1.233]]}}, "run_times": ["melt and quenches on learned NEPs in LAMMPS, and an anneal on PET-MAD-S 1.6, 6 runs (113 to 115 atoms): 3,259 to 4,030 s each on 4 vCPUs (Intel Xeon).", "r²SCAN+rVV10 relaxation in VASP, 6 runs (113 to 115 atoms): 453 to 2,082 s each on 16 vCPUs (AMD EPYC, Intel Xeon).", "r²SCAN response to a field in VASP, 3 runs (113 to 114 atoms): 1,072 to 2,033 s each on 16 vCPUs (AMD EPYC, Intel Xeon).", "r²SCAN+rVV10 force constants in VASP, 3 runs (113 to 114 atoms): 604 to 1,237 s each on 16 vCPUs (AMD EPYC, Intel Xeon).", "r²SCAN+rVV10 elastic constants in VASP, 6 runs (113 to 115 atoms): 1,033 to 1,972 s each on 16 vCPUs (AMD EPYC, Intel Xeon).", "HSE06 levels in VASP, 4 runs (113 to 115 atoms): 99 to 522 s each on 16 vCPUs (AMD EPYC, Intel Xeon).", "r²SCAN optical spectrum in VASP, 4 runs (113 to 115 atoms): 698 to 906 s each on 16 vCPUs (AMD EPYC).", "r²SCAN response to a field in VASP (again, by damped steps, as the Born charges had missed their sum rule), 2 runs (113 to 114 atoms): 6,945 to 7,298 s each on 16 vCPUs (AMD EPYC).", "r²SCAN response to a field in VASP, with no result: 138 s on 16 vCPUs (AMD EPYC)."]}